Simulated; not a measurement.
{"material": "amorphous C₅₁H₄₉ at 2.168 g/cm³", "family": "covalent amorphous films", "design": {"base": "C", "second": "H", "second_percent": 49, "third": null, "third_percent": 0, "fourth": null, "fourth_percent": 0, "packing": 96}, "nominal_atomic_percent": {"C": 51.0, "H": 49.0}, "method": "One cell of this glass, which learned potentials quenched from the melt and DFT then relaxed. One cell's values scatter about the glass's. Springs hindered gas molecules from forming while it was hot, and where there is Si they also hinder any O from bonding to C or H. The density is an input. So fast a quench leaves far more dangling bonds than a real film has, and the composition may really crystallise or unmix. VASP then calculated the cells in r²SCAN+rVV10 at one k-point, without spin. A cell counts as relaxed if no force is over 0.15 eV/Å. A learned potential proposes how the ions follow a strain or a field, and directions in which it slides are pinned. That can leave one cell's modulus a fifth too high. The moduli are Voigt's averages, an upper bound. Neighbours are counted within 0.4 Å of the sum of their covalent radii but not across four-membered rings, and their means are over the atoms other than hydrogen. The mean bond length averages each kind of bond's median, and leaves out bonds to hydrogen. The formation energy is from the elements' crystals and molecules, whose runs had their own cutoff and k-meshes, with no correction. The electrons' responses are plain r²SCAN's. The spectrum is of independent electrons on a finer mesh, with the empty bands raised by HSE06's shift. The index is at 633 nm, from ε∞ in a finite field, with that spectrum's dispersion. A defect's absorption can pull a cell's index below √ε∞.", "check_against_measurements": {"summary": "Against measurements on deposited films, at their measured densities, this method's mean error, and its root-mean-square error in a change, were: Young's modulus 15% high and 31% (9 cases, and 4 with no value); index 31% high and 76% (10 cases, and 7 with no value); dielectric constant κ 4% low and 23% (13 cases, and 1 with no value). Over amorphous materials of all sorts, they were 1% high and 2% for 50 bond lengths, and 1% high and 13% for 53 coordination numbers. The index did no better than predicting no change. No formation energy or thermal conductivity was compared.", "properties": {"Young's modulus": {"bar": "missed, with an error in a change of 31%, against a bar of 22% and 143% for predicting no change", "least_change_taken_as_resolved": "37%"}, "dielectric constant κ": {"bar": "missed, with an error in a change of 23%, against a bar of 15% and 40% for predicting no change", "least_change_taken_as_resolved": "27%"}, "mean bond length": {"bar": "missed, with an error in a change of 2.7% among films, against a bar of 2% and 22% for predicting no change", "least_change_taken_as_resolved": "4%"}, "mean coordination number": {"bar": "missed, with an error in a change of 13% (15% among films), against a bar of 10% and 69% for predicting no change", "least_change_taken_as_resolved": "17%"}}, "failed": {"refractive index": "an error in a change of 76%, against a bar of 3.5% and 18% for predicting no change"}}, "atoms_in_the_cell": {"C": 77, "H": 74}, "density_g_per_cm3": 2.168, "youngs_modulus_gpa": 217.172, "mean_coordination": 3.74, "mean_bond_length_angstrom": 1.503, "formation_energy_ev_per_atom": 0.176, "pressure_gpa": 23.544, "bulk_modulus_gpa": 200.369, "shear_modulus_gpa": 82.302, "hse06_gap_between_levels_at_gamma_ev": 0.567, "failures": ["It gave no response to a field. Its ε∞ was very uneven or far too large, as a level in the gap can make it, and is left out."], "structure_from_the_learned_potential": {"cubic_cell_side_angstrom": 9.148, "positions_angstrom": {"C": [[7.309, 4.589, 2.043], [1.041, 2.339, 4.678], [2.679, 4.408, 8.619], [2.031, 3.414, 6.509], [4.777, 6.527, 1.763], [3.304, 2.927, 4.38], [7.913, 2.726, 3.732], [8.864, 2.968, 4.817], [5.956, 8.144, 0.316], [3.447, 2.153, 1.303], [6.387, 1.654, 8.16], [3.667, 1.183, 2.378], [5.473, 5.885, 3.168], [8.888, 5.95, 4.734], [5.495, 3.106, 5.197], [7.966, 6.463, 3.655], [2.647, 6.215, 3.469], [1.157, 1.37, 5.901], [0.479, 5.276, 7.033], [2.194, 2.736, 1.181], [6.271, 3.946, 6.11], [0.538, 3.232, 8.456], [5.315, 1.481, 7.067], [6.862, 1.64, 1.401], [7.772, 8.779, 6.601], [1.085, 8.507, 7.171], [5.743, 0.183, 3.112], [5.333, 6.686, 4.443], [8.47, 2.844, 8.96], [1.31, 2.727, 2.23], [2.186, 8.313, 5.097], [4.605, 4.633, 3.311], [5.085, 0.185, 0.603], [1.164, 9.05, 5.801], [8.133, 2.383, 1.194], [1.813, 3.45, 9.135], [1.284, 1.682, 3.305], [3.689, 5.443, 6.56], [3.1, 7.575, 3.074], [0.425, 5.164, 1.451], [8.185, 3.41, 2.371], [5.77, 1.536, 0.411], [4.079, 7.783, 2.209], [4.549, 0.214, 7.363], [8.127, 5.362, 1.064], [0.625, 3.749, 7.022], [8.635, 3.324, 6.131], [2.514, 8.678, 3.734], [4.608, 0.018, 2.046], [3.97, 0.241, 8.745], [7.246, 2.951, 8.123], [0.126, 0.659, 3.164], [3.907, 6.599, 8.656], [3.336, 5.412, 0.206], [5.285, 0.499, 4.623], [5.742, 5.749, 8.463], [4.53, 3.674, 4.452], [4.658, 6.18, 7.45], [2.062, 3.436, 5.017], [6.797, 1.039, 2.588], [7.913, 1.22, 3.52], [1.251, 9.114, 0.933], [8.591, 5.985, 6.2], [5.698, 1.672, 5.547], [6.922, 5.435, 3.233], [2.232, 1.948, 6.753], [5.229, 6.829, 0.32], [0.445, 3.919, 2.359], [8.834, 8.672, 7.695], [3.067, 4.255, 7.211], [7.424, 3.397, 6.755], [3.262, 5.044, 2.749], [4.659, 2.603, 0.6], [8.581, 7.558, 8.648], [0.188, 8.904, 1.958], [2.503, 0.784, 3.206], [3.682, 5.552, 1.492]], "H": [[6.899, 4.745, 4.064], [6.402, 4.245, 1.561], [1.361, 7.457, 7.169], [5.002, 3.942, 2.572], [0.35, 5.566, 8.059], [1.778, 4.402, 4.633], [2.184, 0.175, 1.405], [1.426, 5.702, 6.741], [1.056, 5.111, 0.591], [7.583, 5.729, 6.475], [2.557, 4.251, 2.667], [7.913, 8.187, 5.709], [6.508, 8.288, 8.561], [9.114, 4.925, 4.492], [3.201, 1.663, 6.412], [0.657, 6.502, 4.641], [0.243, 1.538, 6.465], [1.864, 7.287, 5.162], [2.963, 6.214, 6.319], [7.717, 0.658, 6.285], [3.136, 8.292, 5.635], [4.347, 1.753, 3.025], [5.562, 6.013, 5.244], [0.657, 4.296, 3.347], [7.809, 6.386, 1.09], [7.886, 6.853, 8.24], [1.807, 8.993, 7.803], [8.582, 6.692, 2.808], [3.413, 1.162, 8.866], [3.238, 8.641, 8.93], [0.321, 9.119, 3.959], [3.926, 3.575, 7.258], [6.081, 7.437, 4.539], [4.387, 7.139, 4.666], [4.218, 0.359, 4.647], [6.681, 8.08, 1.123], [7.986, 4.998, 0.059], [5.659, 8.814, 5.197], [3.454, 1.926, 4.74], [8.352, 8.923, 1.518], [1.425, 8.195, 0.398], [4.095, 5.106, 5.617], [8.798, 0.479, 8.224], [0.337, 7.02, 8.891], [4.613, 2.281, 7.246], [5.504, 4.78, 8.88], [5.068, 3.461, 1.121], [3.035, 2.874, 3.346], [6.62, 3.678, 8.635], [3.759, 0.068, 6.651], [6.781, 1.655, 5.576], [6.761, 5.764, 8.123], [3.087, 7.284, 8.517], [0.806, 6.024, 1.981], [5.199, 8.514, 7.245], [8.959, 1.725, 1.434], [7.566, 7.433, 3.927], [5.574, 4.225, 6.892], [4.368, 3.012, 8.794], [5.055, 7.01, 6.889], [6.529, 4.869, 5.627], [8.714, 6.994, 6.498], [2.128, 1.677, 7.791], [6.802, 8.474, 6.959], [7.656, 0.744, 4.452], [2.77, 6.047, 4.527], [0.349, 7.902, 2.333], [1.057, 0.772, 0.238], [8.181, 7.901, 0.419], [0.247, 8.739, 5.331], [1.587, 6.189, 3.303], [6.229, 8.362, 3.171], [6.892, 2.991, 4.012], [7.094, 0.852, 8.115]]}}, "structure_relaxed_by_dft": {"cubic_cell_side_angstrom": 9.148, "positions_angstrom": {"C": [[7.298, 4.583, 2.039], [1.025, 2.346, 4.68], [2.676, 4.41, 8.621], [2.033, 3.402, 6.507], [4.79, 6.532, 1.775], [3.298, 2.888, 4.351], [7.882, 2.696, 3.709], [8.859, 3.042, 4.771], [5.965, 8.137, 0.31], [3.443, 2.189, 1.306], [6.387, 1.647, 8.153], [3.651, 1.179, 2.359], [5.486, 5.887, 3.19], [8.936, 6.198, 4.695], [5.472, 3.067, 5.197], [7.933, 6.524, 3.617], [2.676, 6.235, 3.527], [1.122, 1.369, 5.907], [0.53, 5.303, 6.945], [2.199, 2.797, 1.213], [6.232, 3.917, 6.106], [0.54, 3.233, 8.44], [5.313, 1.453, 7.064], [6.855, 1.61, 1.383], [7.753, 8.759, 6.61], [1.065, 8.486, 7.17], [5.735, 0.153, 3.09], [5.337, 6.682, 4.471], [8.481, 2.818, 8.942], [1.301, 2.753, 2.264], [2.187, 8.33, 5.108], [4.606, 4.637, 3.324], [5.078, 0.177, 0.592], [1.141, 9.044, 5.81], [8.126, 2.358, 1.182], [1.804, 3.477, 9.145], [1.266, 1.671, 3.32], [3.7, 5.435, 6.562], [3.124, 7.585, 3.095], [0.427, 5.177, 1.551], [8.146, 3.378, 2.35], [5.757, 1.528, 0.401], [4.077, 7.779, 2.202], [4.549, 0.189, 7.359], [8.143, 5.366, 1.089], [0.628, 3.765, 6.999], [8.628, 3.365, 6.108], [2.52, 8.692, 3.743], [4.601, 0.017, 2.034], [3.96, 0.224, 8.733], [7.251, 2.946, 8.121], [0.133, 0.644, 3.149], [3.942, 6.577, 8.662], [3.38, 5.379, 0.22], [5.296, 0.467, 4.616], [5.768, 5.715, 8.463], [4.535, 3.618, 4.418], [4.68, 6.158, 7.453], [2.07, 3.421, 5.016], [6.799, 0.997, 2.565], [7.902, 1.196, 3.505], [1.278, 9.115, 0.906], [8.587, 5.994, 6.153], [5.691, 1.644, 5.548], [6.941, 5.431, 3.252], [2.211, 1.936, 6.759], [5.256, 6.81, 0.331], [0.408, 3.897, 2.401], [8.816, 8.649, 7.71], [3.063, 4.253, 7.209], [7.424, 3.405, 6.742], [3.26, 5.062, 2.782], [4.668, 2.611, 0.585], [8.585, 7.515, 8.655], [0.216, 8.896, 1.933], [2.492, 0.787, 3.2], [3.681, 5.557, 1.512]], "H": [[6.95, 4.756, 4.098], [6.374, 4.278, 1.557], [1.333, 7.434, 7.145], [4.988, 3.955, 2.56], [0.498, 5.643, 7.968], [1.809, 4.397, 4.63], [2.229, 0.102, 1.376], [1.456, 5.68, 6.534], [1.105, 5.181, 0.719], [7.61, 5.585, 6.326], [2.529, 4.291, 2.725], [7.919, 8.192, 5.705], [6.506, 8.28, 8.546], [0.35, 5.333, 4.393], [3.176, 1.624, 6.415], [0.475, 7.028, 4.666], [0.214, 1.543, 6.478], [1.926, 7.29, 5.197], [2.993, 6.232, 6.332], [7.673, 0.644, 6.317], [3.137, 8.362, 5.652], [4.323, 1.742, 3.027], [5.463, 5.98, 5.269], [0.472, 4.181, 3.472], [7.809, 6.387, 1.118], [7.877, 6.815, 8.262], [1.795, 8.96, 7.805], [8.493, 6.789, 2.742], [3.4, 1.143, 8.836], [3.232, 8.62, 8.915], [0.329, 9.104, 3.939], [3.921, 3.574, 7.266], [6.134, 7.378, 4.629], [4.416, 7.203, 4.653], [4.231, 0.308, 4.643], [6.704, 8.096, 1.108], [8.046, 5.014, 0.074], [5.691, 8.789, 5.19], [3.436, 1.885, 4.718], [8.376, 8.918, 1.492], [1.392, 8.211, 0.332], [4.103, 5.085, 5.625], [8.778, 0.446, 8.259], [0.349, 6.982, 8.882], [4.594, 2.243, 7.248], [5.52, 4.75, 8.879], [5.086, 3.459, 1.118], [2.994, 2.852, 3.335], [6.652, 3.676, 8.662], [3.756, 0.062, 6.645], [6.774, 1.654, 5.558], [6.785, 5.714, 8.107], [3.102, 7.248, 8.54], [0.752, 6.014, 2.151], [5.178, 8.476, 7.232], [8.933, 1.688, 1.435], [7.466, 7.471, 3.866], [5.529, 4.119, 6.91], [4.387, 3.033, 8.781], [5.09, 6.982, 6.884], [6.41, 4.881, 5.658], [8.543, 6.956, 6.587], [2.099, 1.662, 7.796], [6.786, 8.425, 6.953], [7.641, 0.708, 4.435], [2.883, 6.067, 4.571], [0.387, 7.882, 2.281], [1.106, 0.805, 0.239], [8.212, 7.848, 0.439], [0.226, 8.737, 5.335], [1.606, 6.21, 3.442], [6.197, 8.315, 3.156], [6.866, 2.955, 3.995], [7.091, 0.84, 8.112]]}}, "run_times": ["melt and quenches on learned NEPs in LAMMPS, and an anneal on PET-MAD-S 1.6, 6 runs (151 atoms): 8,264 to 8,453 s each on 4 vCPUs (AMD EPYC).", "r²SCAN+rVV10 relaxation in VASP, 6 runs (151 atoms): 487 to 1,655 s each on 16 vCPUs (AMD EPYC, Intel Xeon).", "r²SCAN response to a field in VASP, 4 runs (151 atoms): 663 to 1,059 s each on 16 vCPUs (AMD EPYC, Intel Xeon).", "r²SCAN+rVV10 force constants in VASP, 4 runs (151 atoms): 645 to 935 s each on 16 vCPUs (AMD EPYC, Intel Xeon).", "r²SCAN+rVV10 elastic constants in VASP, 6 runs (151 atoms): 894 to 2,228 s each on 16 vCPUs (AMD EPYC, Intel Xeon).", "HSE06 levels in VASP, 4 runs (151 atoms): 72 to 399 s each on 16 vCPUs (AMD EPYC, Intel Xeon).", "r²SCAN optical spectrum in VASP, 4 runs (151 atoms): 222 to 344 s each on 16 vCPUs (AMD EPYC, Intel Xeon)."]}